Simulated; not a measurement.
{"formula": "InP", "space_group": "F-43m", "property": "point defect", "of": {"defect": "Se on P's site"}, "method": {"name": "HSE06 supercell at one k-point, with the atoms relaxed from where r²SCAN+rVV10 left them after a search in PBEsol, and corrected for its size, with r²SCAN+rVV10's changes of energy in a larger supercell of 128 atoms", "program": "VASP 6.6.1, with our DFT code for the band gap and the permittivities, and pydefect 0.10.1 for the correction", "known_error": "Twenty donors' levels were 0.13 eV from measured ones on average, but the eight deeper than 0.1 eV were 0.3 off and the worst 1.2; those tests had no larger supercell and no relaxation in the hybrid. This method failed a later check on impurities of many sorts, though it would have passed without the cases in Ge. It missed 11 of 52 measured levels, and we allowed at most a fifth. With each missed one put at a band edge, it was off by 17% of the gap on average, and a guess of mid-gap by 24%. That leaves out 54 more, which it hadn't settled or hadn't been run for. Of the 33 in hosts other than Ge it missed 2, and was off by 9%, against that guess's 24%."}, "notes": ["Charges from +1 to −3 were calculated, in a supercell of 54 atoms whose images lie 12.5 Å apart. There, at one mean-value k-point, away from Γ, VASP relaxed 18 defect structures with PBEsol, and then, with r²SCAN+rVV10, the best at each charge that the defect held. A relaxation stops, often at its first step in the second functional, once it is predicted to gain under 4 meV more in the first or 8 meV in the second, and that gain is counted. One that runs out of steps may have up to 50 meV left. The size correction (after Kumagai and Oba) uses a static permittivity of 12.5.", "A DX centre isn't ruled out, since the search has missed that deep state of charge −1 in other such donors. Only the nearest neighbours are listed, so longer bonds may be left out.", "A shallow level's depth isn't the hybrid's own, since the model takes its mass and permittivity from the study in r²SCAN."], "caution": "The crystal's structure or ground state is in some doubt; see the notes after the results.", "values": {"host_band_gap_eV": 1.42, "stable_charges": [1, 0], "further_charges_may_be_stable": true, "transition_levels": [{"charges": "+1/0", "above_valence_band_eV": 1.42, "below_conduction_band_eV": 0.0, "kind": "shallow donor"}]}, "measured": ["Measured on InP (F-43m): defect level below the conduction band 7 meV (for Se, donor)."], "structure": {"cell": {"a": 5.886}, "sites": [["In", "4a", 0, 0, 0], ["P", "4c", 0.25, 0.25, 0.25]], "relaxed_in": "r²SCAN+rVV10", "starting_structure": "a measured one from the Crystallography Open Database"}, "ground_state": {"method": "r²SCAN+rVV10", "program": "our DFT code", "energy_above_hull_meV_per_atom": 0, "magnetic_order": "none"}, "notes_on_the_results": {"notes": ["VASP then relaxed the perfect cell and five of the defect's structures in HSE06, on the same lattice but without dispersion forces. The perfect cell's atoms hardly moved. The valence-band top is the perfect cell's highest level, moved by r²SCAN's step from its k-point to the true top, and the gap of 1.4 eV is HSE06's by our DFT code.", "With r²SCAN+rVV10, VASP also relaxed the states that are stable or nearly so in a larger supercell, of 128 atoms whose images lie 16.6 Å apart, and corrected them likewise. That changed their energies by −0.01 eV at +1. HSE06 wasn't run in that cell, and its energies at those charges are given the same changes.", "As the Fermi level rises through the gap, the defect's charge goes from +1 to 0. (+1/0) is shallow: no deeper state of its electron was found, and a hydrogen-like model with a calculated band mass of 0.097 free-electron masses binds it by under 0.01 eV. No negative state was found to be stable in the gap.", "Counting from the valence-band top, the study from r²SCAN+rVV10's energies, in the same gap, has (+1/0) shallow, under 0.01 eV from the conduction-band bottom by a hydrogen-like model.", "At a charge of +1, it has 4 In at 2.70 Å, where P had 4 In at 2.55 Å.", "The defect's own relaxation in HSE06 gained 0.00 eV at +1, 0.00 eV at 0, 0.10 eV at −1, 0.02 eV at −2 and 0.02 eV at −3.", "The remaining notes are on the crystal's structure and ground state.", "At its size, the gap in r²SCAN+rVV10 is typically 20 to 40% too narrow, by our tests, and can be under half the real one."]}, "run_times": {"this_property": ["Our DFT code, r²SCAN single point, 2 runs (2 atoms): 2 s (6×6×6 k-mesh) and 3 s (9×9×9 k-mesh) on 4 vCPUs (Intel Xeon).", "Our DFT code, r²SCAN single point with band energies, 3 runs (2 atoms): from 4 s (7×7×7 k-mesh, bands at 4 k-points) to 7 s (6×6×6 k-mesh, bands at 45 k-points) on 4 vCPUs, summing to 17 s.", "Our DFT code, HSE06 single point with band energies (2 atoms, 7×7×7 k-mesh, bands at 2 k-points): 11 s on 16 vCPUs (AMD EPYC).", "Our DFT code, r²SCAN DFPT Γ-point phonons, permittivity and Born charges with their ground state (2 atoms, 432 k-points, 2,000-point k-mesh for the density and further k-points of its own for the field's response): 14 s on 4 vCPUs (AMD EPYC).", "pydefect, finite-size charge corrections, 25 runs: 2 to 3 s each on 4 vCPUs (Intel Xeon), summing to 52 s.", "Its runs, timed or not, include those on the perfect crystal, and the semilocal search for the defect's structures."]}}